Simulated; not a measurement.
{"material": "amorphous La₀.₇Ga₀.₃O₁.₅ on GaN", "family": "amorphous insulators on GaN and silicon carbide", "design": {"channel": "GaN", "host": "La", "guest": "Ga", "share": 0.3, "nitrogen": 0}, "what": "one cell of amorphous La₀.₇Ga₀.₃O₁.₅", "formula": "Ga12La28O60", "method": "Quenched from the melt with the learned potential PET-MAD, which also gave the vibrations, and relaxed with its cell in r²SCAN (our DFT code). The gap with vibrations is from one snapshot, so its difference from the gap at rest is noisy. A gap is at Γ. It passes over one filled level for every 20 anions, and up to as many empty ones that are spread over fewer than ten atoms. The optical permittivity is from r²SCAN in VASP.", "check_against_measurements": {"summary": "Barriers for holes were compared with 18 photoemission values from three groups, mostly of simple oxides on GaN. A change of insulator within one group's values was 0.63 eV off, against 1.03 eV for predicting no change, but among the metal oxides alone it was hardly better than predicting no change. Barriers for electrons failed the same check (1.6 eV off, no better than no change), and oxynitrides, the interface's own dipole and the other properties are unchecked.", "properties": {"barrier for holes": {"bar": "missed, with an error in a change of 0.63 eV, where 0.5 was allowed and predicting no change gives 1.03", "least_change_taken_as_resolved": "0.65 eV"}}, "failed": {"barrier for electrons": "an error in a change of 1.63 eV, against a bar of 0.50 and 1.60 for predicting no change"}}, "known_limit": "Against 12 measured cases on GaN and SiC, ten of this method's conduction edges were within about 0.8 eV, as often high as low. MgO's was about 3 eV too low, and that of an oxide of Al and Ti 1.5 eV too high. So a change in the barrier for electrons between insulators was no better than predicting none.", "caveats": ["By our own rule, a cell is partly crystallised if its cations' strongest Bragg peak is over half a perfect crystal's. Glassy ones have 0.15 to 0.4 of it, and some lie between.", "The hybrid's gaps of these glasses can miss those of real films by about 2 eV either way. Silica's is 9.9 eV against a measured 8.9 (Afanas'ev and Stesmans, 2000), and MgO's barriers on GaN are 2.3 eV for holes and 0.1 for electrons, against a measured 1.2 and 2.8 (Supardan and colleagues, 2019)."], "quench_ps": 13.8, "partly_crystallised": false, "density_g_cm3": 5.747, "optical_permittivity_zz": 3.929, "gap_ev": {"r2scan": 3.633, "hse06": 4.632, "dielectric_dependent_pbe0": 5.406, "dielectric_dependent_pbe0_with_vibrations": 5.266}, "cations": {"Ga": {"anions_around": 4.0, "median_bond_angstrom": 1.847}, "La": {"anions_around": 6.607, "median_bond_angstrom": 2.481}}, "largest_force_left_ev_angstrom": 0.034, "structure_from_learned_potential": {"lattice_angstrom": [[11.783, 0.0, 0.0], [0.0, 11.783, 0.0], [0.0, 0.0, 11.783]], "sites_fractional": [["O", 0.915, 0.1078, 0.0077], ["La", 0.4301, 0.7613, 0.0806], ["O", 0.1783, 0.4542, 0.216], ["O", 0.15, 0.8975, 0.4496], ["La", 0.1939, 0.2835, 0.5748], ["La", 0.734, 0.2798, 0.9685], ["O", 0.5617, 0.8719, 0.1827], ["La", 0.6474, 0.6032, 0.2297], ["O", 0.8248, 0.519, 0.3622], ["O", 0.1258, 0.4831, 0.6409], ["Ga", 0.8764, 0.5653, 0.0438], ["O", 0.7843, 0.8536, 0.564], ["La", 0.2737, 0.5846, 0.3464], ["O", 0.4226, 0.5755, 0.1798], ["O", 0.3622, 0.0931, 0.9117], ["Ga", 0.4407, 0.4737, 0.0574], ["Ga", 0.7038, 0.4965, 0.6701], ["La", 0.2845, 0.5646, 0.7557], ["O", 0.6967, 0.2084, 0.1673], ["La", 0.4485, 0.0489, 0.523], ["O", 0.3191, 0.0891, 0.1753], ["O", 0.276, 0.8884, 0.0502], ["La", 0.9883, 0.4523, 0.2666], ["Ga", 0.7508, 0.4019, 0.4281], ["O", 0.1563, 0.4553, 0.8983], ["O", 0.2772, 0.3936, 0.4221], ["O", 0.1415, 0.0633, 0.9552], ["O", 0.4535, 0.5566, 0.4346], ["O", 0.847, 0.2701, 0.8018], ["La", 0.255, 0.8863, 0.8304], ["La", 0.9818, 0.4293, 0.7829], ["O", 0.6085, 0.0147, 0.6569], ["Ga", 0.7344, 0.924, 0.6905], ["O", 0.8192, 0.2709, 0.4707], ["O", 0.3259, 0.9246, 0.6499], ["O", 0.5835, 0.4084, 0.0709], ["O", 0.5964, 0.2176, 0.8303], ["O", 0.4536, 0.8349, 0.892], ["O", 0.885, 0.0529, 0.401], ["La", 0.1963, 0.5656, 0.0504], ["La", 0.5757, 0.6692, 0.8365], ["Ga", 0.9507, 0.1898, 0.4441], ["Ga", 0.511, 0.3223, 0.7479], ["O", 0.2444, 0.6816, 0.5533], ["O", 0.9101, 0.802, 0.3853], ["O", 0.6528, 0.4108, 0.5491], ["La", 0.8363, 0.6604, 0.5081], ["O", 0.6344, 0.4111, 0.3201], ["La", 0.9882, 0.1124, 0.8], ["La", 0.9821, 0.9317, 0.5427], ["O", 0.6716, 0.6475, 0.6462], ["O", 0.0619, 0.9281, 0.7494], ["O", 0.3583, 0.359, 0.7476], ["O", 0.8562, 0.4899, 0.6441], ["O", 0.113, 0.2598, 0.7663], ["O", 0.6628, 0.7138, 0.3879], ["O", 0.0593, 0.9811, 0.1867], ["La", 0.9801, 0.7792, 0.2115], ["Ga", 0.0226, 0.9913, 0.034], ["O", 0.581, 0.0477, 0.3777], ["O", 0.0214, 0.2523, 0.3166], ["O", 0.8483, 0.4152, 0.0796], ["Ga", 0.2666, 0.8377, 0.5338], ["O", 0.8397, 0.0438, 0.6888], ["O", 0.016, 0.5927, 0.117], ["La", 0.7219, 0.2008, 0.6471], ["O", 0.0655, 0.5771, 0.4065], ["Ga", 0.2795, 0.0412, 0.0335], ["La", 0.2378, 0.9176, 0.2735], ["O", 0.3852, 0.855, 0.4278], ["La", 0.7235, 0.9055, 0.37], ["O", 0.3125, 0.1714, 0.4579], ["O", 0.4639, 0.267, 0.2634], ["O", 0.3965, 0.573, 0.9414], ["La", 0.9783, 0.7571, 0.8202], ["O", 0.7126, 0.8513, 0.8266], ["O", 0.6088, 0.4455, 0.7835], ["La", 0.5111, 0.7057, 0.5274], ["O", 0.328, 0.3633, 0.0626], ["La", 0.4743, 0.362, 0.4528], ["O", 0.8108, 0.678, 0.1385], ["O", 0.6081, 0.6898, 0.0323], ["O", 0.9573, 0.8543, 0.9979], ["O", 0.6345, 0.0359, 0.0114], ["O", 0.1704, 0.7089, 0.8531], ["La", 0.5367, 0.0153, 0.8514], ["La", 0.5362, 0.067, 0.1876], ["La", 0.7298, 0.857, 0.0379], ["Ga", 0.5958, 0.3219, 0.2012], ["O", 0.0002, 0.716, 0.6198], ["Ga", 0.099, 0.6131, 0.5538], ["O", 0.4374, 0.6628, 0.7034], ["O", 0.8133, 0.9363, 0.1974], ["O", 0.0383, 0.1582, 0.5662], ["O", 0.5169, 0.2376, 0.6112], ["La", 0.2555, 0.2782, 0.8997], ["La", 0.883, 0.1181, 0.2071], ["O", 0.2049, 0.7346, 0.2217], ["La", 0.2643, 0.276, 0.256], ["O", 0.8924, 0.5873, 0.8911]]}, "structure_after_r2scan": {"lattice_angstrom": [[11.892, 0.134, -0.044], [0.134, 11.742, 0.1], [-0.044, 0.1, 11.768]], "sites_fractional": [["O", 0.9107, 0.1137, 0.0082], ["La", 0.4332, 0.7604, 0.0798], ["O", 0.1794, 0.4521, 0.2204], ["O", 0.147, 0.9015, 0.4485], ["La", 0.1941, 0.2835, 0.575], ["La", 0.7426, 0.2713, 0.9707], ["O", 0.563, 0.8712, 0.1789], ["La", 0.653, 0.6016, 0.2274], ["O", 0.8262, 0.5158, 0.3636], ["O", 0.1261, 0.4839, 0.6415], ["Ga", 0.8793, 0.5636, 0.0419], ["O", 0.7827, 0.8526, 0.5647], ["La", 0.271, 0.5852, 0.349], ["O", 0.4204, 0.575, 0.1792], ["O", 0.3584, 0.0907, 0.9087], ["Ga", 0.4434, 0.4739, 0.0577], ["Ga", 0.701, 0.4956, 0.67], ["La", 0.2866, 0.5649, 0.7553], ["O", 0.6986, 0.2039, 0.1714], ["La", 0.4468, 0.0496, 0.5208], ["O", 0.3156, 0.092, 0.1701], ["O", 0.2777, 0.8874, 0.0519], ["La", 0.9911, 0.4527, 0.2685], ["Ga", 0.7529, 0.3994, 0.4295], ["O", 0.1545, 0.4578, 0.8988], ["O", 0.2807, 0.3956, 0.4291], ["O", 0.1369, 0.0645, 0.9552], ["O", 0.4524, 0.559, 0.4376], ["O", 0.8499, 0.2702, 0.7993], ["La", 0.2605, 0.8838, 0.8262], ["La", 0.9824, 0.4311, 0.7819], ["O", 0.6073, 0.016, 0.654], ["Ga", 0.7329, 0.9235, 0.6902], ["O", 0.8192, 0.2657, 0.4736], ["O", 0.3254, 0.9277, 0.6443], ["O", 0.5848, 0.4061, 0.0713], ["O", 0.6028, 0.2194, 0.8292], ["O", 0.4544, 0.8388, 0.8921], ["O", 0.8879, 0.0511, 0.4043], ["La", 0.1985, 0.5646, 0.0509], ["La", 0.573, 0.6711, 0.8348], ["Ga", 0.9524, 0.1871, 0.4482], ["Ga", 0.5118, 0.3244, 0.7486], ["O", 0.2393, 0.6838, 0.5536], ["O", 0.9097, 0.7987, 0.3864], ["O", 0.655, 0.4075, 0.5501], ["La", 0.8338, 0.6584, 0.5102], ["O", 0.6379, 0.4099, 0.32], ["La", 0.9935, 0.1133, 0.7931], ["La", 0.981, 0.9251, 0.5441], ["O", 0.6684, 0.6479, 0.6447], ["O", 0.067, 0.9256, 0.7471], ["O", 0.3603, 0.3609, 0.7535], ["O", 0.8522, 0.4884, 0.6435], ["O", 0.1163, 0.2617, 0.7665], ["O", 0.6633, 0.7129, 0.3858], ["O", 0.0565, 0.9811, 0.185], ["La", 0.9805, 0.7777, 0.2125], ["Ga", 0.0183, 0.9948, 0.0324], ["O", 0.5739, 0.0402, 0.3756], ["O", 0.0217, 0.253, 0.3221], ["O", 0.8503, 0.4135, 0.077], ["Ga", 0.2648, 0.8395, 0.5318], ["O", 0.8385, 0.04, 0.6929], ["O", 0.0177, 0.5912, 0.1142], ["La", 0.7225, 0.2013, 0.6495], ["O", 0.0646, 0.5776, 0.407], ["Ga", 0.2756, 0.04, 0.0303], ["La", 0.2353, 0.9186, 0.2719], ["O", 0.38, 0.8522, 0.424], ["La", 0.7239, 0.9046, 0.3689], ["O", 0.3071, 0.1688, 0.452], ["O", 0.4674, 0.2667, 0.2651], ["O", 0.3988, 0.5758, 0.9405], ["La", 0.9855, 0.758, 0.8251], ["O", 0.7044, 0.853, 0.8268], ["O", 0.6033, 0.4494, 0.781], ["La", 0.5108, 0.7087, 0.5243], ["O", 0.3294, 0.3683, 0.062], ["La", 0.478, 0.365, 0.4519], ["O", 0.8135, 0.6751, 0.1383], ["O", 0.6106, 0.6871, 0.0313], ["O", 0.9546, 0.859, 0.996], ["O", 0.6318, 0.0383, 0.0093], ["O", 0.1753, 0.7089, 0.8558], ["La", 0.5358, 0.0195, 0.8483], ["La", 0.5343, 0.0665, 0.1838], ["La", 0.7282, 0.8574, 0.037], ["Ga", 0.5988, 0.3198, 0.203], ["O", 0.997, 0.7136, 0.6224], ["Ga", 0.0976, 0.615, 0.5536], ["O", 0.432, 0.6727, 0.7023], ["O", 0.8128, 0.937, 0.1973], ["O", 0.0386, 0.1573, 0.5728], ["O", 0.5117, 0.2397, 0.6124], ["La", 0.2567, 0.2813, 0.9022], ["La", 0.8856, 0.1166, 0.2114], ["O", 0.1984, 0.736, 0.2244], ["La", 0.2687, 0.2741, 0.2616], ["O", 0.8952, 0.5892, 0.8894]]}, "run_times": ["r²SCAN and HSE06 on the channel's crystal in our DFT code (4 atoms): 11 s on 16 vCPUs (Intel Xeon).", "melt, quench and vibrations of the glass with PET-MAD, 6 runs (100 atoms): 1,603 to 2,159 s each on 4 vCPUs (AMD EPYC).", "r²SCAN relaxation of the glass in our DFT code, 6 runs (100 atoms): 119 to 457 s each on 16 vCPUs (AMD EPYC, Intel Xeon).", "levels of the glass in our DFT code, once with HSE06 and twice with dielectric-dependent PBE0, 6 runs (100 atoms): 349 to 1,596 s each on 16 vCPUs (AMD EPYC, Intel Xeon).", "melt and quench of the insulator on the channel with PET-MAD, 10 runs (277 atoms): 1,409 to 2,857 s each on 16 vCPUs (AMD EPYC).", "r²SCAN relaxation of the stack in our DFT code, 10 runs (367 atoms): 384 to 1,024 s each on 16 vCPUs (AMD EPYC, Intel Xeon)."]}